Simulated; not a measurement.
{"formula": "Zr6GaC4", "space_group": "Cmcm", "property": "relaxed structure and formation energy", "method": {"name": "r²SCAN", "program": "dft", "known_error": "On alloys and other crystals with few anions or none in our tests, it missed measured formation enthalpies by 0.05 eV per atom and volumes by 1.5% on average. Its competing phases and elements may have used one too. Put on one zero, their energies agreed within 0.13 meV per atom in nine of ten, but about one magnetic run in fifty ended in another state."}, "notes": ["A learned potential took the relaxation's first steps, and DFT finished it. No distortion of lower symmetry was looked for, except any that an order of spins or orbitals brings, so the crystal may be unstable against one.", "The hull is built from a list of measured and predicted phases of these elements, in the same method. Most of those were relaxed by a learned potential and then loosely by DFT, which in a few left the potential's cell as it was.", "In our tests the cohesive energies of 22 transition metals missed by 0.4 eV per atom on average, and a compound carries its elements' errors in proportion.", "The states at the Fermi level are averaged over about 0.1 eV.", "A label such as Zr1 counts that element's sites, in the structure's order.", "No start had opposed spins.", "The formation energy is relative to ω-Zr (lower in r²SCAN than its usual form), α-Ga and graphite.", "Our list of phases has no other structure of this formula, so none was compared."], "caution": "Some of these results are doubtful; see the notes after them.", "values": {"formation_energy_eV_per_atom": -0.924, "energy_above_hull_meV_per_atom": 0, "cohesive_energy_eV_per_atom": 7.05, "band_gap_eV": 0.0, "states_at_fermi_level_per_eV_per_atom": 0.31, "unenhanced_sommerfeld_coefficient_mJ_per_K2_per_mol_of_atoms": 0.73, "density_g_per_cm3": 6.59, "volume_Å3_per_atom": 15.24, "magnetic_order": "ferromagnetic", "kind_of_order_is_decided_in_this_method": false, "net_moment_μB_per_formula_unit": 0.3, "dimensions_of_bonding": 3, "is_polar": false, "nearest_neighbours_Å": {"Zr–C": 2.24, "Zr–Ga": 2.73}, "neighbours": {"Zr1": "6 C (2 at 2.38 and 4 at 2.41 Å) and 12 Zr at 3.17 to 3.39 Å [ZrC₆ octahedron]", "Zr2": "2 C at 2.34 Å (147° apart), 2 Ga at 2.73 Å and 10 Zr (4 at 3.22, 2 at 3.39 and 4 at 3.58 Å) [1 more Ga at 3.48 Å]", "Zr3": "5 C (1 at 2.30, 2 at 2.38 and 2 at 2.41 Å), 12 Zr at 3.22 to 3.58 Å and 1 Ga at 3.29 Å", "Zr4": "3 C (1 at 2.24 and 2 at 2.27 Å), 2 Ga at 2.81 Å and 10 Zr at 3.17 to 3.53 Å", "Ga": "8 Zr (2 at 2.73, 4 at 2.81 and 2 at 3.29 Å)", "C1 and C2": "6 Zr at 2.24 to 2.41 Å"}, "shortest_distances_of_other_pairs_Å": {"Ga–Ga": 3.39}, "lowest_mixture_of_other_formulas": [{"formula": "Zr6C5", "space_group": "C2/m", "share_of_atoms": 0.75, "formation_energy_eV_per_atom": -0.975, "structure_is_from": "Alexandria"}, {"formula": "ZrGa", "space_group": "I4_1/amd", "share_of_atoms": 0.136, "formation_energy_eV_per_atom": -0.724, "structure_is_from": "the Materials Project"}, {"formula": "Zr3GaC", "space_group": "Cmcm", "share_of_atoms": 0.114, "formation_energy_eV_per_atom": -0.78, "structure_is_from": "Alexandria"}], "energy_above_that_mixture_meV_per_atom": -5}, "structure": {"cell": {"a": 3.387, "b": 11.233, "c": 17.623}, "sites": [["Zr", "4a", 0, 0, 0], ["Zr", "4c", 0, 0.149, 0.25], ["Zr", "8f", 0, 0.2747, 0.578], ["Zr", "8f", 0, 0.4622, 0.1499], ["Ga", "4c", 0, 0.8391, 0.25], ["C", "8f", 0, 0.0892, 0.1226], ["C", "8f", 0, 0.3613, 0.0401]], "relaxed_in": "r²SCAN", "before_relaxation": {"source": "a calculated one from the Alexandria database", "space_group": "Cmcm", "cell": {"a": 3.396, "b": 11.277, "c": 17.699}, "sites": [["Zr", "4a", 0, 0, 0], ["Zr", "4c", 0, 0.1488, 0.25], ["Zr", "8f", 0, 0.2742, 0.578], ["Zr", "8f", 0, 0.4631, 0.1496], ["Ga", "4c", 0, 0.8399, 0.25], ["C", "8f", 0, 0.0899, 0.1226], ["C", "8f", 0, 0.3612, 0.0401]]}}, "notes_on_the_results": {"notes": ["The relaxed crystal is itself among the listed phases, one from Alexandria.", "The magnetic order is undecided, since no order with opposed spins was tried. DFT often gives a metal weak moments that the real one lacks, so this one's may not be real."]}, "run_times": {"relaxation_and_ground_state": ["The learned potential PET-MAD, first guess at the structure, which DFT may not use (22 atoms): 14 s on 4 vCPUs (Intel Xeon).", "r²SCAN single point, 2 runs (22 atoms): 25 s (96 k-points, light settings) and 30 s (40 k-points, spin-polarised) on 4 vCPUs (AMD EPYC).", "r²SCAN single point, 4 runs (22 atoms): from 14 s (300 k-points) to 42 s (300 k-points, spin-polarised) on 16 vCPUs (AMD EPYC), summing to 88 s.", "r²SCAN relaxation, 2 runs (22 atoms): 24 s (160 k-points, 6 steps) and 43 s (225 k-points, spin-polarised, 5 steps) on 16 vCPUs (AMD EPYC).", "r²SCAN single point with band energies (22 atoms, 300 k-points, bands at 143 k-points, spin-polarised): 52 s on 16 vCPUs (AMD EPYC).", "Together these used 60 vCPU-minutes."]}}